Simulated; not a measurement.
{"material": "CoAl(110) on TiSi₂(001) (C54 structure)", "family": "metal films on silicides and a germanide", "design": {"metal": "CoAl(110)", "substrate": "TiSi2(001)"}, "interface": "CoAl(110) on TiSi₂(001) (C54 structure)", "metal_structure": "caesium chloride", "model": "A clean film on a clean face, at 0 K. It is strained to a common cell with at least six of its atoms to a layer, and never to a smaller one or a multiple of that, even where the two lattices match, so it usually meets the face at many different sites. The work of adhesion is the work to part them, or twice the metal's surface energy if that is less. The contact angle follows from it by the Young–Dupré equation.", "method": "r²SCAN+rVV10 with PAW at 450 eV, in the DFT code. The learned potential PET-MAD searched for the face's reconstruction and the film's placing, and DFT relaxed the lowest that it found, with the ceramic's lower half held and the film's outer layers rigid. There is no dipole correction. Each material's crystal and surface energy, and an insulator's band edges, were calculated once beforehand, and aren't among this design's timed runs.", "check_against_measurements": {"summary": "No measurement of wetting was found for these crystals, so the values are unchecked. On insulating oxides and halides, the same method's changes were 0.73 J/m² off, against 0.84 for predicting none.", "properties": {}}, "warnings": ["The film is perfectly ordered, and none of its elements is let gather at a face. Its contact angle is only formal."], "work_of_adhesion_J_per_m2": 3.77, "work_to_part_J_per_m2": 3.77, "work_to_part_before_sides_relax_J_per_m2": 4.28, "work_to_part_by_PET_MAD_J_per_m2": 3.29, "given_back_as_sides_relax_J_per_m2": {"film": 0.38, "ceramic": 0.14}, "contact_angle_degrees": 66, "metal_surface_energy_J_per_m2": 2.67, "ceramic_surface_energy_mean_of_both_faces_J_per_m2": 2.26, "first_layer_above_highest_ceramic_atom_angstrom": 1.94, "first_layer_to_nearest_ceramic_atom": {"Al–Si": {"least_angstrom": 2.54, "mean_angstrom": 2.59, "film_atoms": 7, "film_atoms_near_the_least": 7, "near_means_within_angstrom": 0.35}, "Al–Ti": {"least_angstrom": 2.64, "mean_angstrom": 2.82, "film_atoms": 7, "film_atoms_near_the_least": 6, "near_means_within_angstrom": 0.35}, "Co–Si": {"least_angstrom": 2.28, "mean_angstrom": 2.39, "film_atoms": 7, "film_atoms_near_the_least": 7, "near_means_within_angstrom": 0.35}, "Co–Ti": {"least_angstrom": 2.46, "mean_angstrom": 2.72, "film_atoms": 7, "film_atoms_near_the_least": 4, "near_means_within_angstrom": 0.35}}, "in_the_top_angstrom_of_a_cell_of_the_bare_face": "1 Ti and 2 Si", "area_angstrom2": 78.3, "film_principal_strains": [0.0513, -0.052], "angle_as_laid_between_film_shortest_in_plane_bond_and_face_shortest_repeat_degrees": 13.9, "k_mesh": [3, 3, 1], "crystals": ["TiSi₂ is indexed in Fddd, with a = 4.771 Å, b = 8.210 Å, c = 8.514 Å, as DFT relaxed it. It started from the Crystallography Open Database's entry 1532210, which PET-MAD relaxed first.", "CoAl is indexed in Pm-3m, with a = 2.818 Å, as DFT relaxed it. It started from the Materials Project's entry mp-284, which PET-MAD relaxed first."], "structure_relaxed_by_PET_MAD": {"cell_angstrom": [[0.046, 8.25, 0.0], [-9.495, 0.0, 0.0], [0.0, 0.0, 25.505]], "elements": ["Si", "Si", "Si", "Si", "Si", "Si", "Si", "Si", "Ti", "Ti", "Ti", "Ti", "Ti", "Ti", "Ti", "Ti", "Si", "Si", "Si", "Si", "Si", "Si", "Si", "Si", "Ti", "Ti", "Ti", "Ti", "Si", "Si", "Si", "Si", "Si", "Si", "Si", "Si", "Ti", "Ti", "Ti", "Ti", "Si", "Si", "Si", "Si", "Si", "Si", "Si", "Si", "Al", "Al", "Al", "Al", "Al", "Al", "Al", "Co", "Co", "Co", "Co", "Co", "Co", "Co", "Al", "Al", "Al", "Al", "Al", "Al", "Al", "Co", "Co", "Co", "Co", "Co", "Co", "Co", "Al", "Al", "Al", "Al", "Al", "Al", "Al", "Co", "Co", "Co", "Co", "Co", "Co", "Co", "Al", "Al", "Al", "Al", "Al", "Al", "Al", "Co", "Co", "Co", "Co", "Co", "Co", "Co"], "positions_angstrom": [[-3.529, 0.607, 5.513], [-5.88, 4.732, 5.513], [-8.277, 0.607, 5.513], [-1.132, 4.732, 5.513], [-3.571, 3.518, 5.513], [-5.922, 7.643, 5.513], [-8.319, 3.518, 5.513], [-1.174, 7.643, 5.513], [-5.924, 2.062, 5.5], [-8.274, 6.187, 5.5], [-1.176, 2.062, 5.5], [-3.527, 6.187, 5.5], [-3.549, 2.062, 7.63], [-5.9, 6.187, 7.63], [-8.297, 2.062, 7.63], [-1.152, 6.187, 7.63], [-5.944, 3.454, 7.63], [-8.295, 7.579, 7.63], [-1.196, 3.454, 7.63], [-3.547, 7.579, 7.63], [-1.154, 0.671, 7.63], [-3.505, 4.796, 7.63], [-5.902, 0.671, 7.63], [-8.253, 4.796, 7.63], [-2.368, -0.004, 9.813], [-4.721, 4.118, 9.734], [-7.12, -0.009, 9.814], [0.026, 4.119, 9.83], [-2.341, 2.719, 9.764], [-4.644, 6.835, 9.752], [-7.09, 2.704, 9.771], [-9.417, 6.843, 9.734], [-4.799, 1.403, 9.751], [-7.1, 5.517, 9.763], [-0.025, 1.394, 9.733], [-2.354, 5.535, 9.767], [-2.322, 4.122, 11.836], [-4.744, -0.007, 11.883], [-7.124, 4.115, 11.839], [0.005, -0.007, 11.778], [-2.52, 1.416, 11.971], [-4.587, 5.446, 11.894], [-7.106, 1.354, 12.066], [0.226, 5.648, 11.958], [-4.859, 2.789, 11.893], [-6.924, 6.822, 11.973], [-9.672, 2.588, 11.96], [-2.334, 6.884, 12.069], [-2.711, 13.566, 14.151], [-4.016, 10.012, 14.085], [-5.333, 14.72, 14.086], [-6.636, 11.164, 14.152], [-8.155, 7.662, 14.124], [-9.423, 12.366, 14.07], [-10.736, 8.821, 14.124], [-3.348, 7.726, 14.082], [-4.674, 12.367, 13.87], [-6.047, 8.756, 14.081], [-7.451, 13.608, 13.964], [-8.633, 10.016, 13.867], [-10.209, 14.718, 13.868], [-1.897, 11.125, 13.964], [-1.99, 7.059, 16.044], [-3.319, 11.764, 16.01], [-4.698, 8.241, 16.058], [-6.03, 12.966, 16.01], [-7.406, 9.422, 16.045], [-8.754, 14.134, 16.023], [-10.091, 10.597, 16.022], [-3.995, 14.131, 16.054], [-5.353, 10.6, 16.054], [-6.756, 7.061, 16.049], [-8.068, 11.786, 16.025], [-9.446, 8.24, 16.064], [-10.775, 12.945, 16.025], [-2.637, 9.42, 16.049], [-2.632, 13.543, 18.013], [-4.008, 10.008, 18.013], [-5.339, 14.722, 18.013], [-6.715, 11.186, 18.013], [-8.091, 7.65, 18.013], [-9.421, 12.364, 18.013], [-10.798, 8.829, 18.013], [-3.343, 7.65, 18.013], [-4.674, 12.365, 18.013], [-6.05, 8.829, 18.013], [-7.38, 13.543, 18.013], [-8.756, 10.008, 18.013], [-10.086, 14.722, 18.013], [-1.967, 11.186, 18.013], [-1.99, 7.061, 20.005], [-3.32, 11.775, 20.005], [-4.696, 8.24, 20.005], [-6.027, 12.954, 20.005], [-7.403, 9.418, 20.005], [-8.733, 14.132, 20.005], [-10.109, 10.597, 20.005], [-3.985, 14.132, 20.005], [-5.362, 10.597, 20.005], [-6.738, 7.061, 20.005], [-8.068, 11.775, 20.005], [-9.444, 8.24, 20.005], [-10.774, 12.954, 20.005], [-2.655, 9.418, 20.005]]}, "structure_relaxed_by_DFT": {"cell_angstrom": [[0.046, 8.25, 0.0], [-9.495, 0.0, 0.0], [0.0, 0.0, 25.505]], "elements": ["Si", "Si", "Si", "Si", "Si", "Si", "Si", "Si", "Ti", "Ti", "Ti", "Ti", "Ti", "Ti", "Ti", "Ti", "Si", "Si", "Si", "Si", "Si", "Si", "Si", "Si", "Ti", "Ti", "Ti", "Ti", "Si", "Si", "Si", "Si", "Si", "Si", "Si", "Si", "Ti", "Ti", "Ti", "Ti", "Si", "Si", "Si", "Si", "Si", "Si", "Si", "Si", "Al", "Al", "Al", "Al", "Al", "Al", "Al", "Co", "Co", "Co", "Co", "Co", "Co", "Co", "Al", "Al", "Al", "Al", "Al", "Al", "Al", "Co", "Co", "Co", "Co", "Co", "Co", "Co", "Al", "Al", "Al", "Al", "Al", "Al", "Al", "Co", "Co", "Co", "Co", "Co", "Co", "Co", "Al", "Al", "Al", "Al", "Al", "Al", "Al", "Co", "Co", "Co", "Co", "Co", "Co", "Co"], "positions_angstrom": [[-3.529, 0.607, 5.513], [-5.88, 4.732, 5.513], [-8.277, 0.607, 5.513], [-1.132, 4.732, 5.513], [-3.571, 3.518, 5.513], [-5.922, 7.643, 5.513], [-8.319, 3.518, 5.513], [-1.174, 7.643, 5.513], [-5.924, 2.062, 5.5], [-8.274, 6.187, 5.5], [-1.176, 2.062, 5.5], [-3.527, 6.187, 5.5], [-3.549, 2.062, 7.63], [-5.9, 6.187, 7.63], [-8.297, 2.062, 7.63], [-1.152, 6.187, 7.63], [-5.944, 3.454, 7.63], [-8.295, 7.579, 7.63], [-1.196, 3.454, 7.63], [-3.547, 7.579, 7.63], [-1.154, 0.671, 7.63], [-3.505, 4.796, 7.63], [-5.902, 0.671, 7.63], [-8.253, 4.796, 7.63], [-2.371, -0.001, 9.82], [-4.723, 4.122, 9.757], [-7.122, -0.004, 9.82], [0.025, 4.122, 9.854], [-2.355, 2.703, 9.776], [-4.637, 6.831, 9.767], [-7.098, 2.686, 9.8], [-9.428, 6.834, 9.754], [-4.808, 1.414, 9.767], [-7.09, 5.542, 9.777], [-0.018, 1.41, 9.754], [-2.346, 5.559, 9.802], [-2.31, 4.114, 11.845], [-4.745, -0.003, 11.893], [-7.132, 4.129, 11.844], [0.003, -0.003, 11.788], [-2.479, 1.362, 11.99], [-4.533, 5.447, 11.928], [-7.116, 1.343, 12.089], [0.189, 5.657, 11.966], [-4.909, 2.796, 11.927], [-6.962, 6.881, 11.992], [-9.628, 2.586, 11.966], [-2.329, 6.9, 12.09], [-2.722, 13.568, 14.15], [-4.006, 10.015, 14.08], [-5.346, 14.721, 14.081], [-6.63, 11.168, 14.149], [-8.163, 7.675, 14.127], [-9.423, 12.369, 14.069], [-10.733, 8.81, 14.127], [-3.351, 7.73, 14.077], [-4.676, 12.369, 13.915], [-6.05, 8.756, 14.075], [-7.477, 13.626, 13.932], [-8.626, 10.03, 13.876], [-10.224, 14.706, 13.874], [-1.873, 11.11, 13.93], [-1.999, 7.06, 16.047], [-3.314, 11.765, 16.01], [-4.699, 8.243, 16.058], [-6.036, 12.97, 16.01], [-7.399, 9.425, 16.047], [-8.756, 14.134, 16.024], [-10.091, 10.601, 16.023], [-4.004, 14.133, 16.05], [-5.347, 10.602, 16.049], [-6.764, 7.06, 16.046], [-8.069, 11.788, 16.017], [-9.447, 8.243, 16.058], [-10.777, 12.947, 16.017], [-2.634, 9.425, 16.046], [-2.634, 13.546, 18.019], [-4.01, 10.01, 18.019], [-5.34, 14.724, 18.019], [-6.717, 11.189, 18.019], [-8.093, 7.653, 18.019], [-9.423, 12.367, 18.019], [-10.799, 8.832, 18.019], [-3.345, 7.653, 18.019], [-4.675, 12.367, 18.019], [-6.052, 8.832, 18.019], [-7.382, 13.546, 18.019], [-8.758, 10.01, 18.019], [-10.088, 14.724, 18.019], [-1.969, 11.189, 18.019], [-1.992, 7.064, 20.011], [-3.322, 11.778, 20.011], [-4.698, 8.242, 20.011], [-6.029, 12.956, 20.011], [-7.405, 9.421, 20.011], [-8.735, 14.135, 20.011], [-10.111, 10.6, 20.011], [-3.987, 14.135, 20.011], [-5.364, 10.599, 20.011], [-6.74, 7.064, 20.011], [-8.07, 11.778, 20.011], [-9.446, 8.242, 20.011], [-10.776, 12.956, 20.011], [-2.657, 9.421, 20.011]]}, "run_times": ["search of a film's placings with PET-MAD (104 atoms): 49 s on 16 vCPUs (AMD EPYC).", "r²SCAN+rVV10 relaxation of a slab, 5 runs (48 to 104 atoms): 36 to 289 s each on 16 vCPUs (AMD EPYC, Intel Xeon)."]}